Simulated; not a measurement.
{"material": "amorphous Be₀.₆Ga₀.₄O₁.₂ on 4H-SiC", "family": "amorphous insulators on GaN and silicon carbide", "design": {"channel": "4H-SiC", "host": "Be", "guest": "Ga", "share": 0.4, "nitrogen": 0}, "what": "one periodic stack of amorphous Be₀.₆Ga₀.₄O₁.₂ and 4H-SiC(0001), with two interfaces", "formula": "Be36Ga24C120H24O84Si120", "method": "Quenched from the melt with the learned potential PET-MAD, and partly relaxed in r²SCAN with the channel's inner planes held. The barriers use this stack's line-up, HSE06 edges for the channel, and dielectric-dependent PBE0 edges for the vibrating glass. The channel is two mirrored halves, whose backs are capped with hydrogen and face each other across a gap.", "check_against_measurements": {"summary": "Barriers for holes were compared with 18 photoemission values from three groups, mostly of simple oxides on GaN. A change of insulator within one group's values was 0.63 eV off, against 1.03 eV for predicting no change, but among the metal oxides alone it was hardly better than predicting no change. Barriers for electrons failed the same check (1.6 eV off, no better than no change), and oxynitrides, the interface's own dipole and the other properties are unchecked.", "properties": {"barrier for holes": {"bar": "missed, with an error in a change of 0.63 eV, where 0.5 was allowed and predicting no change gives 1.03", "least_change_taken_as_resolved": "0.65 eV"}}, "failed": {"barrier for electrons": "an error in a change of 1.63 eV, against a bar of 0.50 and 1.60 for predicting no change"}}, "known_limit": "Against 12 measured cases on GaN and SiC, ten of this method's conduction edges were within about 0.8 eV, as often high as low. MgO's was about 3 eV too low, and that of an oxide of Al and Ti 1.5 eV too high. So a change in the barrier for electrons between insulators was no better than predicting none.", "caveats": ["By our own rule, a cell is partly crystallised if its cations' strongest Bragg peak is over half a perfect crystal's. Glassy ones have 0.15 to 0.4 of it, and some lie between.", "The hybrid's gaps of these glasses can miss those of real films by about 2 eV either way. Silica's is 9.9 eV against a measured 8.9 (Afanas'ev and Stesmans, 2000), and MgO's barriers on GaN are 2.3 eV for holes and 0.1 for electrons, against a measured 1.2 and 2.8 (Supardan and colleagues, 2019)."], "quench_ps": 14.7, "partly_crystallised": false, "strongest_bragg_peak_of_the_cations": 0.152, "barriers_ev": {"electrons": 0.428, "holes": 2.721}, "r2scan_gap_at_one_k_point_ev": 2.167, "largest_force_left_ev_angstrom": 0.12, "structure_from_learned_potential": {"lattice_angstrom": [[9.228, 5.328, 0.0], [-9.228, 5.328, 0.0], [0.0, 0.0, 44.985]], "sites_fractional": [["Si", 0.0034, 0.5047, 0.6076], ["Si", 0.1625, 0.8312, 0.6084], ["Si", 0.003, 0.9997, 0.6104], ["Si", 0.1604, 0.3301, 0.6088], ["Si", 0.3337, 0.6754, 0.6092], ["Si", 0.3319, 0.1689, 0.6115], ["Si", 0.5018, 0.5034, 0.6109], ["Si", 0.6671, 0.8345, 0.6107], ["Si", 0.5029, 0.0049, 0.6084], ["Si", 0.6655, 0.3375, 0.6098], ["Si", 0.8347, 0.6722, 0.6112], ["Si", 0.8355, 0.1741, 0.6087], ["C", 0.1677, 0.6699, 0.5937], ["C", 0.3326, 0.0013, 0.5965], ["C", 0.1668, 0.1674, 0.5956], ["C", 0.3315, 0.5027, 0.5976], ["C", 0.5022, 0.8371, 0.5954], ["C", 0.4981, 0.335, 0.5961], ["C", 0.6672, 0.6689, 0.5959], ["C", 0.8356, 0.0038, 0.5972], ["C", 0.6677, 0.1707, 0.595], ["C", 0.8339, 0.5038, 0.5963], ["C", 0.9998, 0.8356, 0.5947], ["C", 0.9996, 0.3365, 0.5939], ["Si", 0.1668, 0.6672, 0.5526], ["Si", 0.333, 0.0005, 0.5538], ["Si", 0.1668, 0.1665, 0.5536], ["Si", 0.3331, 0.5005, 0.5541], ["Si", 0.5004, 0.8337, 0.5534], ["Si", 0.4994, 0.3336, 0.5539], ["Si", 0.6669, 0.667, 0.5539], ["Si", 0.8339, 0.0004, 0.5541], ["Si", 0.6669, 0.1674, 0.5531], ["Si", 0.8331, 0.5009, 0.5538], ["Si", 0.9996, 0.8337, 0.5533], ["Si", 0.9998, 0.3336, 0.5526], ["C", 0.1667, 0.5, 0.5393], ["C", 0.3333, 0.8333, 0.5393], ["C", 0.1667, 1.0, 0.5393], ["C", 0.3333, 0.3333, 0.5393], ["C", 0.5, 0.6667, 0.5393], ["C", 0.5, 0.1667, 0.5393], ["C", 0.6667, 0.5, 0.5393], ["C", 0.8333, 0.8333, 0.5393], ["C", 0.6667, 1.0, 0.5393], ["C", 0.8333, 0.3333, 0.5393], ["C", 0.0, 0.6667, 0.5393], ["C", 0.0, 0.1667, 0.5393], ["Si", 0.1667, 0.5, 0.4972], ["Si", 0.3333, 0.8333, 0.4972], ["Si", 0.1667, 1.0, 0.4972], ["Si", 0.3333, 0.3333, 0.4972], ["Si", 0.5, 0.6667, 0.4972], ["Si", 0.5, 0.1667, 0.4972], ["Si", 0.6667, 0.5, 0.4972], ["Si", 0.8333, 0.8333, 0.4972], ["Si", 0.6667, 1.0, 0.4972], ["Si", 0.8333, 0.3333, 0.4972], ["Si", 0.0, 0.6667, 0.4972], ["Si", 0.0, 0.1667, 0.4972], ["C", 0.1667, 0.6667, 0.4832], ["C", 0.3333, 0.0, 0.4832], ["C", 0.1667, 0.1667, 0.4832], ["C", 0.3333, 0.5, 0.4832], ["C", 0.5, 0.8333, 0.4832], ["C", 0.5, 0.3333, 0.4832], ["C", 0.6667, 0.6667, 0.4832], ["C", 0.8333, 0.0, 0.4832], ["C", 0.6667, 0.1667, 0.4832], ["C", 0.8333, 0.5, 0.4832], ["C", 0.0, 0.8333, 0.4832], ["C", 0.0, 0.3333, 0.4832], ["Si", 0.1667, 0.6667, 0.4413], ["Si", 0.3333, 0.0, 0.4413], ["Si", 0.1667, 0.1667, 0.4413], ["Si", 0.3333, 0.5, 0.4413], ["Si", 0.5, 0.8333, 0.4413], ["Si", 0.5, 0.3333, 0.4413], ["Si", 0.6667, 0.6667, 0.4413], ["Si", 0.8333, 0.0, 0.4413], ["Si", 0.6667, 0.1667, 0.4413], ["Si", 0.8333, 0.5, 0.4413], ["Si", 0.0, 0.8333, 0.4413], ["Si", 0.0, 0.3333, 0.4413], ["C", 1.0, 0.5, 0.4274], ["C", 0.1667, 0.8333, 0.4274], ["C", 0.0, 0.0, 0.4274], ["C", 0.1667, 0.3333, 0.4274], ["C", 0.3333, 0.6667, 0.4274], ["C", 0.3333, 0.1667, 0.4274], ["C", 0.5, 0.5, 0.4274], ["C", 0.6667, 0.8333, 0.4274], ["C", 0.5, 1.0, 0.4274], ["C", 0.6667, 0.3333, 0.4274], ["C", 0.8333, 0.6667, 0.4274], ["C", 0.8333, 0.1667, 0.4274], ["Si", 1.0, 0.5, 0.3853], ["Si", 0.1667, 0.8333, 0.3853], ["Si", 0.0, 0.0, 0.3853], ["Si", 0.1667, 0.3333, 0.3853], ["Si", 0.3333, 0.6667, 0.3853], ["Si", 0.3333, 0.1667, 0.3853], ["Si", 0.5, 0.5, 0.3853], ["Si", 0.6667, 0.8333, 0.3853], ["Si", 0.5, 1.0, 0.3853], ["Si", 0.6667, 0.3333, 0.3853], ["Si", 0.8333, 0.6667, 0.3853], ["Si", 0.8333, 0.1667, 0.3853], ["C", 0.1667, 0.6667, 0.3713], ["C", 0.3333, 0.0, 0.3713], ["C", 0.1667, 0.1667, 0.3713], ["C", 0.3333, 0.5, 0.3713], ["C", 0.5, 0.8333, 0.3713], ["C", 0.5, 0.3333, 0.3713], ["C", 0.6667, 0.6667, 0.3713], ["C", 0.8333, 0.0, 0.3713], ["C", 0.6667, 0.1667, 0.3713], ["C", 0.8333, 0.5, 0.3713], ["C", 0.0, 0.8333, 0.3713], ["C", 0.0, 0.3333, 0.3713], ["H", 0.1667, 0.6667, 0.3475], ["H", 0.3333, 0.0, 0.3475], ["H", 0.1667, 0.1667, 0.3475], ["H", 0.3333, 0.5, 0.3475], ["H", 0.5, 0.8333, 0.3475], ["H", 0.5, 0.3333, 0.3475], ["H", 0.6667, 0.6667, 0.3475], ["H", 0.8333, 0.0, 0.3475], ["H", 0.6667, 0.1667, 0.3475], ["H", 0.8333, 0.5, 0.3475], ["H", 0.0, 0.8333, 0.3475], ["H", 0.0, 0.3333, 0.3475], ["Si", 0.9953, 0.496, 0.0003], ["Si", 0.1716, 0.8355, 0.9978], ["Si", 0.0052, 0.0077, 0.9996], ["Si", 0.1707, 0.3357, 0.0005], ["Si", 0.3334, 0.6675, 0.9998], ["Si", 0.3345, 0.1696, 0.0003], ["Si", 0.5015, 0.5024, 1.0], ["Si", 0.6728, 0.8326, 0.9997], ["Si", 0.4981, 0.9959, 0.0004], ["Si", 0.665, 0.3294, 0.002], ["Si", 0.833, 0.662, 0.0007], ["Si", 0.8317, 0.1602, 0.0003], ["C", 0.1647, 0.6659, 0.013], ["C", 0.3342, 0.0002, 0.0137], ["C", 0.1689, 0.1693, 0.0148], ["C", 0.3346, 0.5024, 0.0141], ["C", 0.5031, 0.8322, 0.0133], ["C", 0.5013, 0.3351, 0.0141], ["C", 0.669, 0.6667, 0.0142], ["C", 0.8356, 0.9984, 0.0145], ["C", 0.6655, 0.1625, 0.014], ["C", 0.8318, 0.4969, 0.0155], ["C", 0.0027, 0.835, 0.0113], ["C", 0.9993, 0.3305, 0.0131], ["Si", 0.1662, 0.6667, 0.0555], ["Si", 0.3332, 0.9997, 0.0558], ["Si", 0.1669, 0.1671, 0.0563], ["Si", 0.3335, 0.5006, 0.056], ["Si", 0.5007, 0.833, 0.0558], ["Si", 0.5001, 0.3339, 0.0561], ["Si", 0.6669, 0.6667, 0.0561], ["Si", 0.8337, 0.9996, 0.0562], ["Si", 0.6663, 0.1656, 0.0562], ["Si", 0.833, 0.4996, 0.0567], ["Si", 0.001, 0.8339, 0.0551], ["Si", 0.9998, 0.3327, 0.0557], ["C", 0.1667, 0.5, 0.0698], ["C", 0.3333, 0.8333, 0.0698], ["C", 0.1667, 1.0, 0.0698], ["C", 0.3333, 0.3333, 0.0698], ["C", 0.5, 0.6667, 0.0698], ["C", 0.5, 0.1667, 0.0698], ["C", 0.6667, 0.5, 0.0698], ["C", 0.8333, 0.8333, 0.0698], ["C", 0.6667, 1.0, 0.0698], ["C", 0.8333, 0.3333, 0.0698], ["C", 0.0, 0.6667, 0.0698], ["C", 0.0, 0.1667, 0.0698], ["Si", 0.1667, 0.5, 0.1119], ["Si", 0.3333, 0.8333, 0.1119], ["Si", 0.1667, 1.0, 0.1119], ["Si", 0.3333, 0.3333, 0.1119], ["Si", 0.5, 0.6667, 0.1119], ["Si", 0.5, 0.1667, 0.1119], ["Si", 0.6667, 0.5, 0.1119], ["Si", 0.8333, 0.8333, 0.1119], ["Si", 0.6667, 1.0, 0.1119], ["Si", 0.8333, 0.3333, 0.1119], ["Si", 0.0, 0.6667, 0.1119], ["Si", 0.0, 0.1667, 0.1119], ["C", 0.1667, 0.6667, 0.126], ["C", 0.3333, 0.0, 0.126], ["C", 0.1667, 0.1667, 0.126], ["C", 0.3333, 0.5, 0.126], ["C", 0.5, 0.8333, 0.126], ["C", 0.5, 0.3333, 0.126], ["C", 0.6667, 0.6667, 0.126], ["C", 0.8333, 0.0, 0.126], ["C", 0.6667, 0.1667, 0.126], ["C", 0.8333, 0.5, 0.126], ["C", 0.0, 0.8333, 0.126], ["C", 0.0, 0.3333, 0.126], ["Si", 0.1667, 0.6667, 0.1679], ["Si", 0.3333, 0.0, 0.1679], ["Si", 0.1667, 0.1667, 0.1679], ["Si", 0.3333, 0.5, 0.1679], ["Si", 0.5, 0.8333, 0.1679], ["Si", 0.5, 0.3333, 0.1679], ["Si", 0.6667, 0.6667, 0.1679], ["Si", 0.8333, 0.0, 0.1679], ["Si", 0.6667, 0.1667, 0.1679], ["Si", 0.8333, 0.5, 0.1679], ["Si", 0.0, 0.8333, 0.1679], ["Si", 0.0, 0.3333, 0.1679], ["C", 1.0, 0.5, 0.1818], ["C", 0.1667, 0.8333, 0.1818], ["C", 0.0, 0.0, 0.1818], ["C", 0.1667, 0.3333, 0.1818], ["C", 0.3333, 0.6667, 0.1818], ["C", 0.3333, 0.1667, 0.1818], ["C", 0.5, 0.5, 0.1818], ["C", 0.6667, 0.8333, 0.1818], ["C", 0.5, 1.0, 0.1818], ["C", 0.6667, 0.3333, 0.1818], ["C", 0.8333, 0.6667, 0.1818], ["C", 0.8333, 0.1667, 0.1818], ["Si", 1.0, 0.5, 0.2239], ["Si", 0.1667, 0.8333, 0.2239], ["Si", 0.0, 0.0, 0.2239], ["Si", 0.1667, 0.3333, 0.2239], ["Si", 0.3333, 0.6667, 0.2239], ["Si", 0.3333, 0.1667, 0.2239], ["Si", 0.5, 0.5, 0.2239], ["Si", 0.6667, 0.8333, 0.2239], ["Si", 0.5, 1.0, 0.2239], ["Si", 0.6667, 0.3333, 0.2239], ["Si", 0.8333, 0.6667, 0.2239], ["Si", 0.8333, 0.1667, 0.2239], ["C", 0.1667, 0.6667, 0.2379], ["C", 0.3333, 0.0, 0.2379], ["C", 0.1667, 0.1667, 0.2379], ["C", 0.3333, 0.5, 0.2379], ["C", 0.5, 0.8333, 0.2379], ["C", 0.5, 0.3333, 0.2379], ["C", 0.6667, 0.6667, 0.2379], ["C", 0.8333, 0.0, 0.2379], ["C", 0.6667, 0.1667, 0.2379], ["C", 0.8333, 0.5, 0.2379], ["C", 0.0, 0.8333, 0.2379], ["C", 0.0, 0.3333, 0.2379], ["H", 0.1667, 0.6667, 0.2617], ["H", 0.3333, 0.0, 0.2617], ["H", 0.1667, 0.1667, 0.2617], ["H", 0.3333, 0.5, 0.2617], ["H", 0.5, 0.8333, 0.2617], ["H", 0.5, 0.3333, 0.2617], ["H", 0.6667, 0.6667, 0.2617], ["H", 0.8333, 0.0, 0.2617], ["H", 0.6667, 0.1667, 0.2617], ["H", 0.8333, 0.5, 0.2617], ["H", 0.0, 0.8333, 0.2617], ["H", 0.0, 0.3333, 0.2617], ["O", 0.0164, 0.9971, 0.8736], ["Be", 0.3806, 0.5457, 0.7926], ["Be", 0.4328, 0.1446, 0.8487], ["Ga", 0.1049, 0.158, 0.6723], ["O", 0.3041, 0.8197, 0.9117], ["O", 0.1915, 0.0977, 0.7022], ["Ga", 0.2018, 0.1829, 0.9391], ["Be", 0.1743, 0.9353, 0.7077], ["Be", 0.1271, 0.4475, 0.7584], ["O", 0.4522, 0.2768, 0.6986], ["O", 0.442, 0.4228, 0.8036], ["O", 0.5941, 0.3939, 0.7607], ["O", 0.3169, 0.1664, 0.6474], ["Ga", 0.6079, 0.3145, 0.7222], ["Be", 0.225, 0.6554, 0.9], ["Ga", 0.6232, 0.0463, 0.7275], ["Be", 0.9523, 0.9052, 0.9047], ["O", 0.2726, 0.8069, 0.8445], ["O", 0.4942, 0.9877, 0.9629], ["Be", 0.4352, 0.6284, 0.8813], ["Ga", 0.6047, 0.6656, 0.9377], ["O", 0.1163, 0.3022, 0.6446], ["Be", 0.3387, 0.1271, 0.6799], ["O", 0.0709, 0.5734, 0.7628], ["O", 0.5642, 0.9244, 0.6952], ["O", 0.264, 0.0883, 0.8513], ["O", 0.2003, 0.8444, 0.9612], ["O", 0.7804, 0.8314, 0.7092], ["Be", 0.771, 0.8256, 0.8172], ["Be", 0.1822, 0.0471, 0.8811], ["O", 0.4113, 0.9479, 0.7962], ["Ga", 0.4978, 0.4654, 0.6846], ["Ga", 0.63, 0.7975, 0.6848], ["Be", 0.4639, 0.4398, 0.7635], ["O", 0.6632, 0.8986, 0.8158], ["Ga", 0.6563, 0.149, 0.9456], ["Be", 0.4514, 0.2821, 0.803], ["O", 0.5212, 0.1285, 0.7432], ["O", 0.8114, 0.0698, 0.8602], ["O", 0.0182, 0.8084, 0.6953], ["O", 0.1941, 0.8886, 0.7433], ["O", 0.5471, 0.8128, 0.8662], ["O", 0.1014, 0.5277, 0.8299], ["O", 0.9077, 0.2237, 0.8086], ["Be", 0.9013, 0.0479, 0.8834], ["O", 0.1313, 0.5281, 0.9196], ["O", 0.1122, 0.804, 0.8006], ["Be", 0.9083, 0.9813, 0.7195], ["O", 0.0314, 0.5088, 0.6441], ["O", 0.5111, 0.515, 0.6465], ["O", 0.8712, 0.6962, 0.7554], ["Ga", 0.5365, 0.882, 0.7833], ["Ga", 0.556, 0.4864, 0.8416], ["Be", 0.0013, 0.8192, 0.6597], ["Be", 0.2422, 0.2192, 0.7758], ["O", 0.2227, 0.6905, 0.6933], ["O", 0.9641, 0.9917, 0.7526], ["Ga", 0.8392, 0.6948, 0.712], ["O", 0.397, 0.6688, 0.8158], ["Ga", 0.3588, 0.0254, 0.7643], ["Be", 0.4294, 0.6461, 0.7382], ["O", 0.1428, 0.2721, 0.8511], ["Ga", 0.2185, 0.7135, 0.7378], ["O", 0.3322, 0.6811, 0.9635], ["Be", 0.7517, 0.5344, 0.8948], ["O", 0.5033, 0.0734, 0.8674], ["O", 0.6755, 0.322, 0.9649], ["O", 0.0075, 0.0367, 0.9633], ["O", 0.1396, 0.8018, 0.6449], ["O", 0.3316, 0.1786, 0.9649], ["O", 0.0338, 0.3858, 0.6914], ["Be", 0.7289, 0.388, 0.8392], ["O", 0.9595, 0.4811, 0.9646], ["Ga", 0.4066, 0.8769, 0.8744], ["O", 0.8439, 0.2074, 0.6457], ["O", 0.4791, 0.6277, 0.7015], ["O", 0.8546, 0.6956, 0.6466], ["O", 0.8571, 0.5166, 0.9194], ["Be", 0.5433, 0.737, 0.8313], ["O", 0.2356, 0.3229, 0.9101], ["O", 0.2888, 0.6222, 0.8733], ["O", 0.3219, 0.3088, 0.7486], ["O", 0.8288, 0.5013, 0.809], ["Be", 0.3382, 0.8257, 0.9478], ["O", 0.3258, 0.1432, 0.7887], ["O", 0.5393, 0.2857, 0.8306], ["O", 0.71, 0.2248, 0.7041], ["Ga", 0.0325, 0.5994, 0.8016], ["O", 0.018, 0.9882, 0.6472], ["Ga", 0.39, 0.8693, 0.6738], ["O", 0.6634, 0.8392, 0.6463], ["Be", 0.6744, 0.9408, 0.85], ["O", 0.6602, 0.33, 0.6459], ["Be", 0.2971, 0.2588, 0.7158], ["Be", 0.1636, 0.8945, 0.9292], ["Be", 0.8325, 0.1971, 0.8386], ["Be", 0.2645, 0.3586, 0.8752], ["Ga", 0.2735, 0.4892, 0.9348], ["Be", 0.98, 0.2619, 0.714], ["Be", 0.1514, 0.6642, 0.658], ["O", 0.1079, 0.1711, 0.7959], ["Ga", 0.0082, 0.8699, 0.7754], ["Ga", 0.104, 0.3556, 0.8182], ["O", 0.9979, 0.2874, 0.7478], ["O", 0.6567, 0.6801, 0.8298], ["Ga", 0.7582, 0.5335, 0.7757], ["O", 0.6857, 0.5131, 0.7057], ["O", 0.0028, 0.8111, 0.9202], ["O", 0.2783, 0.36, 0.691], ["O", 0.7084, 0.4859, 0.8635], ["Be", 0.2682, 0.8682, 0.8147], ["O", 0.8092, 0.1281, 0.9637], ["O", 0.2148, 0.4452, 0.7863], ["Be", 0.8688, 0.6758, 0.9308], ["O", 0.22, 0.049, 0.9139], ["Ga", 0.9231, 0.1298, 0.7734], ["O", 0.3218, 0.7025, 0.6456], ["O", 0.4273, 0.8017, 0.7482], ["O", 0.7093, 0.0175, 0.7609], ["O", 0.7062, 0.19, 0.9091], ["O", 0.4456, 0.6329, 0.9166], ["O", 0.8202, 0.6279, 0.9649], ["Be", 0.0001, 0.3531, 0.6578], ["Be", 0.6656, 0.1841, 0.8775], ["O", 0.9494, 0.1159, 0.7001], ["O", 0.501, 0.5156, 0.9641], ["Ga", 0.6766, 0.1867, 0.6638], ["Ga", 0.2341, 0.5072, 0.6954], ["O", 0.2537, 0.5463, 0.7351], ["O", 0.423, 0.4822, 0.8676], ["O", 0.8677, 0.9832, 0.9148], ["O", 0.1825, 0.3417, 0.9639], ["Ga", 0.0941, 0.0807, 0.8325], ["Be", 0.8062, 0.4739, 0.9537], ["Be", 0.9898, 0.5007, 0.9306], ["O", 0.9339, 0.9061, 0.8123], ["Be", 0.8484, 0.001, 0.9485], ["O", 0.7006, 0.8377, 0.9626], ["O", 0.3253, 0.9804, 0.6905], ["O", 0.7297, 0.6513, 0.9124], ["Be", 0.2622, 0.6491, 0.8395], ["O", 0.4918, 0.5988, 0.764], ["O", 0.5173, 0.019, 0.6455], ["O", 0.7693, 0.2805, 0.8524]]}, "structure_after_r2scan": {"lattice_angstrom": [[9.228, 5.328, 0.0], [-9.228, 5.328, 0.0], [0.0, 0.0, 44.985]], "sites_fractional": [["Si", 0.004, 0.5028, 0.6075], ["Si", 0.1627, 0.8291, 0.6082], ["Si", 0.0029, 0.9975, 0.6099], ["Si", 0.1613, 0.3287, 0.6084], ["Si", 0.3345, 0.6737, 0.6086], ["Si", 0.3321, 0.1676, 0.6111], ["Si", 0.5021, 0.5017, 0.6107], ["Si", 0.667, 0.8325, 0.6105], ["Si", 0.5039, 0.0032, 0.6081], ["Si", 0.6657, 0.3359, 0.6096], ["Si", 0.8347, 0.6701, 0.6109], ["Si", 0.8361, 0.1723, 0.6083], ["C", 0.168, 0.6681, 0.5935], ["C", 0.3331, 0.9999, 0.5967], ["C", 0.167, 0.1658, 0.5954], ["C", 0.332, 0.5011, 0.5974], ["C", 0.5029, 0.8358, 0.5952], ["C", 0.4985, 0.3338, 0.596], ["C", 0.6673, 0.6674, 0.5959], ["C", 0.8355, 0.002, 0.5971], ["C", 0.6683, 0.1695, 0.5948], ["C", 0.8344, 0.5021, 0.5963], ["C", 1.0, 0.8336, 0.5945], ["C", 0.0004, 0.3351, 0.5937], ["Si", 0.1668, 0.6669, 0.5525], ["Si", 0.333, 0.0001, 0.5538], ["Si", 0.1668, 0.1662, 0.5535], ["Si", 0.3331, 0.5001, 0.554], ["Si", 0.5006, 0.8335, 0.5533], ["Si", 0.4995, 0.3334, 0.5539], ["Si", 0.667, 0.6667, 0.5539], ["Si", 0.8338, 0.0001, 0.554], ["Si", 0.667, 0.1672, 0.5531], ["Si", 0.8332, 0.5006, 0.5538], ["Si", 0.9997, 0.8333, 0.5532], ["Si", 0.9999, 0.3335, 0.5525], ["C", 0.1667, 0.5, 0.5393], ["C", 0.3333, 0.8333, 0.5393], ["C", 0.1667, 1.0, 0.5393], ["C", 0.3333, 0.3333, 0.5393], ["C", 0.5, 0.6667, 0.5393], ["C", 0.5, 0.1667, 0.5393], ["C", 0.6667, 0.5, 0.5393], ["C", 0.8333, 0.8333, 0.5393], ["C", 0.6667, 1.0, 0.5393], ["C", 0.8333, 0.3333, 0.5393], ["C", 0.0, 0.6667, 0.5393], ["C", 0.0, 0.1667, 0.5393], ["Si", 0.1667, 0.5, 0.4972], ["Si", 0.3333, 0.8333, 0.4972], ["Si", 0.1667, 1.0, 0.4972], ["Si", 0.3333, 0.3333, 0.4972], ["Si", 0.5, 0.6667, 0.4972], ["Si", 0.5, 0.1667, 0.4972], ["Si", 0.6667, 0.5, 0.4972], ["Si", 0.8333, 0.8333, 0.4972], ["Si", 0.6667, 1.0, 0.4972], ["Si", 0.8333, 0.3333, 0.4972], ["Si", 0.0, 0.6667, 0.4972], ["Si", 0.0, 0.1667, 0.4972], ["C", 0.1667, 0.6667, 0.4832], ["C", 0.3333, 0.0, 0.4832], ["C", 0.1667, 0.1667, 0.4832], ["C", 0.3333, 0.5, 0.4832], ["C", 0.5, 0.8333, 0.4832], ["C", 0.5, 0.3333, 0.4832], ["C", 0.6667, 0.6667, 0.4832], ["C", 0.8333, 0.0, 0.4832], ["C", 0.6667, 0.1667, 0.4832], ["C", 0.8333, 0.5, 0.4832], ["C", 0.0, 0.8333, 0.4832], ["C", 0.0, 0.3333, 0.4832], ["Si", 0.1667, 0.6667, 0.4413], ["Si", 0.3333, 0.0, 0.4413], ["Si", 0.1667, 0.1667, 0.4413], ["Si", 0.3333, 0.5, 0.4413], ["Si", 0.5, 0.8333, 0.4413], ["Si", 0.5, 0.3333, 0.4413], ["Si", 0.6667, 0.6667, 0.4413], ["Si", 0.8333, 0.0, 0.4413], ["Si", 0.6667, 0.1667, 0.4413], ["Si", 0.8333, 0.5, 0.4413], ["Si", 0.0, 0.8333, 0.4413], ["Si", 0.0, 0.3333, 0.4413], ["C", 1.0, 0.5, 0.4274], ["C", 0.1667, 0.8333, 0.4274], ["C", 0.0, 0.0, 0.4274], ["C", 0.1667, 0.3333, 0.4274], ["C", 0.3333, 0.6667, 0.4274], ["C", 0.3333, 0.1667, 0.4274], ["C", 0.5, 0.5, 0.4274], ["C", 0.6667, 0.8333, 0.4274], ["C", 0.5, 1.0, 0.4274], ["C", 0.6667, 0.3333, 0.4274], ["C", 0.8333, 0.6667, 0.4274], ["C", 0.8333, 0.1667, 0.4274], ["Si", 1.0, 0.5, 0.3853], ["Si", 0.1667, 0.8333, 0.3853], ["Si", 0.0, 0.0, 0.3853], ["Si", 0.1667, 0.3333, 0.3853], ["Si", 0.3333, 0.6667, 0.3853], ["Si", 0.3333, 0.1667, 0.3853], ["Si", 0.5, 0.5, 0.3853], ["Si", 0.6667, 0.8333, 0.3853], ["Si", 0.5, 1.0, 0.3853], ["Si", 0.6667, 0.3333, 0.3853], ["Si", 0.8333, 0.6667, 0.3853], ["Si", 0.8333, 0.1667, 0.3853], ["C", 0.1667, 0.6667, 0.3713], ["C", 0.3333, 0.0, 0.3713], ["C", 0.1667, 0.1667, 0.3713], ["C", 0.3333, 0.5, 0.3713], ["C", 0.5, 0.8333, 0.3713], ["C", 0.5, 0.3333, 0.3713], ["C", 0.6667, 0.6667, 0.3713], ["C", 0.8333, 0.0, 0.3713], ["C", 0.6667, 0.1667, 0.3713], ["C", 0.8333, 0.5, 0.3713], ["C", 0.0, 0.8333, 0.3713], ["C", 0.0, 0.3333, 0.3713], ["H", 0.1667, 0.6667, 0.3475], ["H", 0.3333, 0.0, 0.3475], ["H", 0.1667, 0.1667, 0.3475], ["H", 0.3333, 0.5, 0.3475], ["H", 0.5, 0.8333, 0.3475], ["H", 0.5, 0.3333, 0.3475], ["H", 0.6667, 0.6667, 0.3475], ["H", 0.8333, 0.0, 0.3475], ["H", 0.6667, 0.1667, 0.3475], ["H", 0.8333, 0.5, 0.3475], ["H", 0.0, 0.8333, 0.3475], ["H", 0.0, 0.3333, 0.3475], ["Si", 0.9939, 0.4951, 0.0003], ["Si", 0.1697, 0.8343, 0.9979], ["Si", 0.0029, 0.0059, 0.9995], ["Si", 0.1686, 0.3343, 0.0006], ["Si", 0.3315, 0.6662, 0.9995], ["Si", 0.3328, 0.1683, 0.0001], ["Si", 0.4993, 0.5009, 0.9998], ["Si", 0.6704, 0.8311, 0.9996], ["Si", 0.4965, 0.995, 0.9999], ["Si", 0.663, 0.3282, 0.0017], ["Si", 0.8307, 0.6608, 0.0006], ["Si", 0.8302, 0.1594, 0.0001], ["C", 0.1633, 0.6649, 0.0129], ["C", 0.3328, 0.9993, 0.0135], ["C", 0.1671, 0.1677, 0.0147], ["C", 0.3329, 0.5012, 0.014], ["C", 0.5013, 0.8312, 0.0131], ["C", 0.4997, 0.3339, 0.0139], ["C", 0.6671, 0.6655, 0.0141], ["C", 0.8337, 0.9974, 0.0143], ["C", 0.6642, 0.1617, 0.0138], ["C", 0.8304, 0.496, 0.0153], ["C", 0.0008, 0.8337, 0.0112], ["C", 0.9978, 0.3298, 0.013], ["Si", 0.1658, 0.6664, 0.0554], ["Si", 0.3331, 0.9996, 0.0556], ["Si", 0.1666, 0.1668, 0.0561], ["Si", 0.3333, 0.5004, 0.0559], ["Si", 0.5004, 0.8328, 0.0556], ["Si", 0.4999, 0.3337, 0.056], ["Si", 0.6665, 0.6664, 0.056], ["Si", 0.8334, 0.9994, 0.0561], ["Si", 0.6659, 0.1653, 0.0561], ["Si", 0.8326, 0.4993, 0.0565], ["Si", 0.0006, 0.8336, 0.0551], ["Si", 0.9995, 0.3324, 0.0557], ["C", 0.1667, 0.5, 0.0698], ["C", 0.3333, 0.8333, 0.0698], ["C", 0.1667, 1.0, 0.0698], ["C", 0.3333, 0.3333, 0.0698], ["C", 0.5, 0.6667, 0.0698], ["C", 0.5, 0.1667, 0.0698], ["C", 0.6667, 0.5, 0.0698], ["C", 0.8333, 0.8333, 0.0698], ["C", 0.6667, 1.0, 0.0698], ["C", 0.8333, 0.3333, 0.0698], ["C", 0.0, 0.6667, 0.0698], ["C", 0.0, 0.1667, 0.0698], ["Si", 0.1667, 0.5, 0.1119], ["Si", 0.3333, 0.8333, 0.1119], ["Si", 0.1667, 1.0, 0.1119], ["Si", 0.3333, 0.3333, 0.1119], ["Si", 0.5, 0.6667, 0.1119], ["Si", 0.5, 0.1667, 0.1119], ["Si", 0.6667, 0.5, 0.1119], ["Si", 0.8333, 0.8333, 0.1119], ["Si", 0.6667, 1.0, 0.1119], ["Si", 0.8333, 0.3333, 0.1119], ["Si", 0.0, 0.6667, 0.1119], ["Si", 0.0, 0.1667, 0.1119], ["C", 0.1667, 0.6667, 0.126], ["C", 0.3333, 0.0, 0.126], ["C", 0.1667, 0.1667, 0.126], ["C", 0.3333, 0.5, 0.126], ["C", 0.5, 0.8333, 0.126], ["C", 0.5, 0.3333, 0.126], ["C", 0.6667, 0.6667, 0.126], ["C", 0.8333, 0.0, 0.126], ["C", 0.6667, 0.1667, 0.126], ["C", 0.8333, 0.5, 0.126], ["C", 0.0, 0.8333, 0.126], ["C", 0.0, 0.3333, 0.126], ["Si", 0.1667, 0.6667, 0.1679], ["Si", 0.3333, 0.0, 0.1679], ["Si", 0.1667, 0.1667, 0.1679], ["Si", 0.3333, 0.5, 0.1679], ["Si", 0.5, 0.8333, 0.1679], ["Si", 0.5, 0.3333, 0.1679], ["Si", 0.6667, 0.6667, 0.1679], ["Si", 0.8333, 0.0, 0.1679], ["Si", 0.6667, 0.1667, 0.1679], ["Si", 0.8333, 0.5, 0.1679], ["Si", 0.0, 0.8333, 0.1679], ["Si", 0.0, 0.3333, 0.1679], ["C", 1.0, 0.5, 0.1818], ["C", 0.1667, 0.8333, 0.1818], ["C", 0.0, 0.0, 0.1818], ["C", 0.1667, 0.3333, 0.1818], ["C", 0.3333, 0.6667, 0.1818], ["C", 0.3333, 0.1667, 0.1818], ["C", 0.5, 0.5, 0.1818], ["C", 0.6667, 0.8333, 0.1818], ["C", 0.5, 1.0, 0.1818], ["C", 0.6667, 0.3333, 0.1818], ["C", 0.8333, 0.6667, 0.1818], ["C", 0.8333, 0.1667, 0.1818], ["Si", 1.0, 0.5, 0.2239], ["Si", 0.1667, 0.8333, 0.2239], ["Si", 0.0, 0.0, 0.2239], ["Si", 0.1667, 0.3333, 0.2239], ["Si", 0.3333, 0.6667, 0.2239], ["Si", 0.3333, 0.1667, 0.2239], ["Si", 0.5, 0.5, 0.2239], ["Si", 0.6667, 0.8333, 0.2239], ["Si", 0.5, 1.0, 0.2239], ["Si", 0.6667, 0.3333, 0.2239], ["Si", 0.8333, 0.6667, 0.2239], ["Si", 0.8333, 0.1667, 0.2239], ["C", 0.1667, 0.6667, 0.2379], ["C", 0.3333, 0.0, 0.2379], ["C", 0.1667, 0.1667, 0.2379], ["C", 0.3333, 0.5, 0.2379], ["C", 0.5, 0.8333, 0.2379], ["C", 0.5, 0.3333, 0.2379], ["C", 0.6667, 0.6667, 0.2379], ["C", 0.8333, 0.0, 0.2379], ["C", 0.6667, 0.1667, 0.2379], ["C", 0.8333, 0.5, 0.2379], ["C", 0.0, 0.8333, 0.2379], ["C", 0.0, 0.3333, 0.2379], ["H", 0.1667, 0.6667, 0.2617], ["H", 0.3333, 0.0, 0.2617], ["H", 0.1667, 0.1667, 0.2617], ["H", 0.3333, 0.5, 0.2617], ["H", 0.5, 0.8333, 0.2617], ["H", 0.5, 0.3333, 0.2617], ["H", 0.6667, 0.6667, 0.2617], ["H", 0.8333, 0.0, 0.2617], ["H", 0.6667, 0.1667, 0.2617], ["H", 0.8333, 0.5, 0.2617], ["H", 0.0, 0.8333, 0.2617], ["H", 0.0, 0.3333, 0.2617], ["O", 0.0102, 0.9939, 0.8742], ["Be", 0.3741, 0.531, 0.7927], ["Be", 0.4267, 0.1361, 0.8498], ["Ga", 0.111, 0.1539, 0.6712], ["O", 0.3051, 0.811, 0.9111], ["O", 0.1951, 0.0904, 0.7013], ["Ga", 0.1978, 0.1826, 0.9398], ["Be", 0.1799, 0.928, 0.7067], ["Be", 0.1249, 0.4414, 0.7578], ["O", 0.4547, 0.2717, 0.6985], ["O", 0.4326, 0.4071, 0.8037], ["O", 0.5895, 0.3867, 0.76], ["O", 0.3161, 0.1656, 0.6472], ["Ga", 0.612, 0.311, 0.7219], ["Be", 0.2214, 0.6476, 0.8998], ["Ga", 0.6296, 0.0454, 0.7264], ["Be", 0.9438, 0.9033, 0.9052], ["O", 0.2718, 0.8012, 0.8432], ["O", 0.4919, 0.9869, 0.9623], ["Be", 0.4282, 0.6203, 0.8809], ["Ga", 0.5999, 0.6638, 0.9378], ["O", 0.1184, 0.3, 0.6444], ["Be", 0.3415, 0.1226, 0.6792], ["O", 0.0705, 0.5676, 0.762], ["O", 0.568, 0.9183, 0.6952], ["O", 0.2588, 0.0824, 0.8525], ["O", 0.1962, 0.8424, 0.961], ["O", 0.786, 0.8274, 0.7089], ["Be", 0.7627, 0.8145, 0.8173], ["Be", 0.1755, 0.0418, 0.8821], ["O", 0.4094, 0.9385, 0.7948], ["Ga", 0.4996, 0.4594, 0.6844], ["Ga", 0.6341, 0.7918, 0.6847], ["Be", 0.4565, 0.4238, 0.7631], ["O", 0.654, 0.8854, 0.8152], ["Ga", 0.6547, 0.1486, 0.9454], ["Be", 0.4399, 0.2664, 0.8041], ["O", 0.5263, 0.1242, 0.7429], ["O", 0.8029, 0.0601, 0.8593], ["O", 0.0207, 0.8022, 0.6951], ["O", 0.2045, 0.8812, 0.7412], ["O", 0.5406, 0.8009, 0.8653], ["O", 0.0944, 0.5236, 0.8287], ["O", 0.9044, 0.2178, 0.8081], ["Be", 0.8934, 0.044, 0.8834], ["O", 0.1258, 0.5208, 0.9194], ["O", 0.1095, 0.7995, 0.7991], ["Be", 0.915, 0.9771, 0.7189], ["O", 0.0343, 0.5059, 0.6439], ["O", 0.5099, 0.5107, 0.6464], ["O", 0.8657, 0.6914, 0.7564], ["Ga", 0.5412, 0.8836, 0.7816], ["Ga", 0.5474, 0.4737, 0.8417], ["Be", 0.0009, 0.8125, 0.6594], ["Be", 0.2359, 0.2049, 0.7758], ["O", 0.2262, 0.6845, 0.6928], ["O", 0.9688, 0.988, 0.7522], ["Ga", 0.8425, 0.689, 0.7122], ["O", 0.3865, 0.6491, 0.8166], ["Ga", 0.3603, 0.02, 0.7631], ["Be", 0.4311, 0.6371, 0.7382], ["O", 0.1368, 0.268, 0.851], ["Ga", 0.2225, 0.708, 0.7371], ["O", 0.3286, 0.6783, 0.9631], ["Be", 0.7461, 0.5292, 0.895], ["O", 0.5017, 0.0653, 0.8672], ["O", 0.6732, 0.3209, 0.9646], ["O", 0.0034, 0.0341, 0.9631], ["O", 0.138, 0.7964, 0.6446], ["O", 0.3294, 0.1765, 0.9647], ["O", 0.0349, 0.3814, 0.6912], ["Be", 0.729, 0.3858, 0.8393], ["O", 0.957, 0.4791, 0.9645], ["Ga", 0.4014, 0.8686, 0.8739], ["O", 0.8462, 0.207, 0.6452], ["O", 0.4841, 0.6217, 0.7018], ["O", 0.8534, 0.6918, 0.6464], ["O", 0.8533, 0.5142, 0.9194], ["Be", 0.5345, 0.7229, 0.8305], ["O", 0.2298, 0.319, 0.9101], ["O", 0.2801, 0.6115, 0.8728], ["O", 0.3149, 0.2937, 0.7484], ["O", 0.8209, 0.4963, 0.8089], ["Be", 0.3337, 0.8214, 0.947], ["O", 0.3203, 0.1295, 0.7886], ["O", 0.5311, 0.2757, 0.8315], ["O", 0.7128, 0.221, 0.7032], ["Ga", 0.0246, 0.5935, 0.8], ["O", 0.0188, 0.9839, 0.6467], ["Ga", 0.3962, 0.8647, 0.6731], ["O", 0.6624, 0.8347, 0.6462], ["Be", 0.6653, 0.9307, 0.8493], ["O", 0.6591, 0.327, 0.6457], ["Be", 0.2971, 0.2501, 0.7153], ["Be", 0.1504, 0.8961, 0.9315], ["Be", 0.828, 0.1896, 0.8379], ["Be", 0.2574, 0.3537, 0.8755], ["Ga", 0.2703, 0.4865, 0.9352], ["Be", 0.9815, 0.2559, 0.7133], ["Be", 0.154, 0.6613, 0.6577], ["O", 0.1037, 0.159, 0.796], ["Ga", 0.9984, 0.864, 0.777], ["Ga", 0.0989, 0.353, 0.8182], ["O", 0.9956, 0.2822, 0.747], ["O", 0.6484, 0.6656, 0.8281], ["Ga", 0.7425, 0.5321, 0.7769], ["O", 0.6909, 0.5074, 0.7052], ["O", 0.9941, 0.8091, 0.9206], ["O", 0.2803, 0.3545, 0.691], ["O", 0.7027, 0.4786, 0.8639], ["Be", 0.266, 0.8613, 0.8133], ["O", 0.8069, 0.1272, 0.9634], ["O", 0.2086, 0.4329, 0.7857], ["Be", 0.8611, 0.6718, 0.9308], ["O", 0.2123, 0.0456, 0.9148], ["Ga", 0.9254, 0.1268, 0.7729], ["O", 0.3234, 0.7012, 0.6449], ["O", 0.4327, 0.7915, 0.7479], ["O", 0.7142, 0.0159, 0.7601], ["O", 0.7067, 0.1908, 0.9089], ["O", 0.4407, 0.6274, 0.9161], ["O", 0.8159, 0.6251, 0.9647], ["Be", 0.0025, 0.3499, 0.6575], ["Be", 0.6636, 0.1787, 0.8773], ["O", 0.9558, 0.1118, 0.6997], ["O", 0.4969, 0.5134, 0.9638], ["Ga", 0.6791, 0.1857, 0.663], ["Ga", 0.2348, 0.5007, 0.6952], ["O", 0.2542, 0.5393, 0.7349], ["O", 0.4166, 0.4744, 0.8676], ["O", 0.8582, 0.9803, 0.9148], ["O", 0.1791, 0.3385, 0.964], ["Ga", 0.0886, 0.0766, 0.8333], ["Be", 0.8048, 0.4728, 0.954], ["Be", 0.9848, 0.4949, 0.9304], ["O", 0.925, 0.8979, 0.8133], ["Be", 0.8436, 0.9989, 0.9487], ["O", 0.6973, 0.8359, 0.9624], ["O", 0.3302, 0.9762, 0.6888], ["O", 0.7226, 0.6461, 0.9121], ["Be", 0.2565, 0.6403, 0.8389], ["O", 0.4872, 0.5831, 0.7641], ["O", 0.5225, 0.0164, 0.6452], ["O", 0.765, 0.2735, 0.8515]]}, "definitions": "The barrier for holes is the channel's valence edge less the insulator's, and that for electrons is the insulator's conduction edge less the channel's. By our own rule, the glass's valence edge passes over one filled level for every 20 anions, which in oxides usually puts it 0.2 to 0.7 eV under the highest, and with nitrogen can put it further. Its conduction edge passes over up to as many empty levels that are spread over fewer than ten atoms.", "run_times": ["r²SCAN and HSE06 on the channel's crystal (8 atoms): 8 s on 16 vCPUs (Intel Xeon).", "melt, quench and vibrations of the glass with PET-MAD, 6 runs (132 atoms): 1,342 to 3,944 s each on 4 vCPUs (AMD EPYC, Intel Xeon).", "r²SCAN relaxation of the glass in the DFT code, 6 runs (132 atoms): 163 to 310 s each on 16 vCPUs (AMD EPYC, Intel Xeon).", "levels of the glass in the DFT code, once with HSE06 and twice with dielectric-dependent PBE0, 6 runs (132 atoms): 235 to 368 s each on 16 vCPUs (AMD EPYC).", "melt and quench of the insulator on the channel with PET-MAD, 10 runs (312 atoms): 1,111 to 2,030 s each on 16 vCPUs (AMD EPYC, Intel Xeon).", "r²SCAN relaxation of the stack in the DFT code, 10 runs (408 atoms): 154 to 511 s each on 16 vCPUs (AMD EPYC, Intel Xeon)."]}